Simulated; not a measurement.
{"formula": "AlAmTaO5", "space_group": "C2/c", "property": "Bader charges", "method": {"name": "r²SCAN, with Bader's analysis of the density", "program": "our DFT code", "known_error": "In our tests on over 100 crystals, our DFT code's and VASP's mean charges of an element differed by 0.01 e in the median, and by about 0.3 e at most, in perchlorates, where our DFT code's match a calculation with all the electrons."}, "notes": ["Sites are numbered by element in the order of the structure's list, and are given only where an element's atoms differ by 0.05 e or more.", "A Bader charge is not an oxidation state: in a salt it's usually smaller, and in an alloy it also counts how the atoms share the space.", "Our own script averages the atoms' charges, and gives any maximum of the density on a bond between two like atoms of a non-metal or metalloid to those atoms.", "The values leave out spin–orbit coupling.", "The remaining notes are on the crystal's structure and ground state.", "Nearly all the compounds of Am from which the hull is built are copies of like elements' compounds, so a missing competing phase is likelier than usual.", "A partly filled 5f shell has several states in r²SCAN, and a calculation can end in one that is up to 0.1 eV per atom above the lowest, with another gap and another ranking of the magnetic orders. In our tests against measurement, r²SCAN bound trivalent americium too weakly, by about 0.8 eV for each Am atom, and tetravalent by 0.4. So it can make americium divalent where it really isn't.", "The ground state's moments on americium are the spins alone, without the orbital moments that spin–orbit coupling brings. In trivalent americium, the usual kind, the orbital moment cancels the spin, so americium may really have no moment.", "r²SCAN puts the filled 5f levels of americium too high and the empty ones too low, so the real gap may be much wider than r²SCAN's, as it was by 1.5 to 2 eV in our tests of three dioxides.", "With spin–orbit coupling a gap in r²SCAN is usually too narrow, so it needn't be nearer the real one than the gap without.", "r²SCAN can choose the wrong magnetic order, or give one to a crystal that really has none."], "values": {"mean_charges_e": {"Al": 2.56, "Am": 1.72, "Ta": 3.0, "O": -1.46}, "charges_of_unlike_sites_e": {"O1": -1.3, "O2": -1.5, "O3": -1.49}, "mean_basin_volumes_Å3": {"Al": 3.6, "Am": 20.6, "Ta": 9.1, "O": 14.7}}, "structure": {"cell": {"a": 6.913, "b": 9.117, "c": 7.454, "beta": 114.91}, "sites": [["Al", "4e", 0, 0.3156, 0.25], ["Am", "4e", 0, 0.6697, 0.25], ["Ta", "4a", 0, 0, 0], ["O", "4e", 0, 0.9372, 0.25], ["O", "8f", 0.0917, 0.2066, 0.1048], ["O", "8f", 0.197, 0.438, 0.4049]], "relaxed_in": "r²SCAN", "starting_structure": "a guess, made by putting other elements into another crystal's structure, with its cell estimated from like compounds, by learned potentials and a fit to DFT's volumes"}, "ground_state": {"method": "r²SCAN", "program": "our DFT code", "energy_above_hull_meV_per_atom": 15, "magnetic_order": "antiferromagnetic"}, "run_times": {"this_property": ["Our DFT code, r²SCAN single point with Bader charges (16 atoms, 175 k-points, spin-polarised): 56 s on 16 vCPUs (Intel Xeon)."]}}